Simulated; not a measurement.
{"formula": "InTa2S6", "space_group": "P-3m1", "property": "electric field gradients and quadrupole couplings", "method": {"name": "r²SCAN", "program": "dft", "known_error": "In our tests on 74 crystals, 83 quadrupole couplings of various elements lay typically 10% from the measured ones, and within 25% four times in five, though small ones can be far off."}, "notes": ["The gradients are for atoms at rest. Vzz is the tensor's principal value of largest size. A coupling is the size of eQVzz/h, for the isotope's tabulated quadrupole moment Q (Stone, IAEA, INDC(NDS)-0833, 2021). A site's number counts its element's sites in the structure's order.", "Spin–orbit coupling is left out, which can move the gradients at and beside In and Ta. In our tests it moved some heavy elements' by next to nothing, and Bi's in Bi₂Se₃ by over half."], "caution": "Some of these results are doubtful; see the notes after them.", "structure": {"cell": {"a": 10.722, "c": 5.926}, "sites": [["In", "1a", 0, 0, 0], ["In", "2d", "1/3", "2/3", 0.4775], ["Ta", "6g", 0.344, 0, 0], ["S", "6i", 0.1208, 0.8792, 0.7697], ["S", "6i", 0.2135, 0.7865, 0.2417], ["S", "6i", 0.4522, 0.5478, 0.7488]], "relaxed_in": "r²SCAN", "starting_structure": "a calculated one from the Alexandria database"}, "values": {"sites": {"In1": {"Vzz_1e21_V_per_m2": 0.45, "asymmetry": 0.0, "Vzz_axis": "along c", "isotope": "115In", "quadrupole_coupling_size_MHz": 8.35, "highest_NQR_line_MHz": 1.39}, "In2": {"Vzz_1e21_V_per_m2": -1.19, "asymmetry": 0.0, "Vzz_axis": "along c", "isotope": "115In", "quadrupole_coupling_size_MHz": 22.1, "highest_NQR_line_MHz": 3.69}, "Ta": {"Vzz_1e21_V_per_m2": 10.2, "asymmetry": 0.88, "isotope": "181Ta", "quadrupole_coupling_size_MHz": 782, "highest_NQR_line_MHz": 154}, "S1": {"Vzz_1e21_V_per_m2": 3.56, "asymmetry": 0.48, "isotope": "33S", "quadrupole_coupling_size_MHz": 5.97, "highest_NQR_line_MHz": 3.09}, "S2": {"Vzz_1e21_V_per_m2": 5.67, "asymmetry": 0.49, "isotope": "33S", "quadrupole_coupling_size_MHz": 9.51, "highest_NQR_line_MHz": 4.94}, "S3": {"Vzz_1e21_V_per_m2": 5.3, "asymmetry": 0.19, "isotope": "33S", "quadrupole_coupling_size_MHz": 8.9, "highest_NQR_line_MHz": 4.48}}}, "ground_state": {"method": "r²SCAN", "program": "dft", "energy_above_hull_meV_per_atom": 54, "magnetic_order": "none"}, "notes_on_the_results": {"notes": ["At In1, a coarser mesh of k-points changes the gradient by 17%.", "By Löwdin's projections, In1's p orbital along the axis of Vzz holds 0.50 electrons, and the two across it 0.52 each on average; In2's p orbital along the axis of Vzz holds 0.50 electrons, and the two across it 0.49 each on average. These counts move charge from anions to cations, so they compare only between sites with like neighbours, and to about 0.03 electron. In our tests an imbalance of under 0.2 electron followed the gradient poorly.", "At Ta, S1, S2 and S3, a coarser mesh of k-points may change the gradient by up to a quarter, or by 0.04 × 10²¹ V/m² where it is small.", "Where the asymmetry is near 1, Vzz's sign and axis say little."]}, "run_times": {"this_property": ["r²SCAN single point with electric field gradients, 2 runs (27 atoms): 8 s (112 k-points) and 18 s (243 k-points) on 16 vCPUs.", "r²SCAN single point (27 atoms, 243 k-points): 74 s on 16 vCPUs (Intel Xeon).", "Together these used 27 vCPU-minutes."]}}